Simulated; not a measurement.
{"formula": "ErOCl", "space_group": "R-3m", "property": "relaxed structure and formation energy", "method": {"name": "r²SCAN+rVV10", "program": "our DFT code", "known_error": "On layered crystals in our tests, it missed measured formation enthalpies by 0.08 eV per atom and volumes by 1.9% on average. Its competing phases and elements may have used any of our builds. Put on one zero, their energies agreed within 0.13 meV per atom in nine of ten, but about one magnetic run in fifty ended in another state."}, "notes": ["A learned potential took the relaxation's first steps, and DFT finished it. No distortion of lower symmetry was looked for, except any that an order of spins or orbitals brings, so the crystal may be unstable against one.", "The hull is built from a list of measured and predicted phases of these elements, in the same method. Most of those were relaxed by a learned potential and then loosely by DFT, which in a few left the potential's cell as it was.", "The formation energy is relative to hcp Er (taken without spin, though weak 5d moments would lower that metal by about 20 meV per atom in r²SCAN with 4f frozen), O₂ molecules and Cl₂ molecules.", "Er is calculated as trivalent, with its 4f electrons held in the core, so their moment and levels are left out. Its PAW file is pslibrary's, regenerated with an added f projector that was set by agreement with VASP.", "Holding 4f in the core leaves false steps in formation energy from one lanthanide to the next. In our tests against measurement, and relative to La₂O₃, the sesquioxides in plain r²SCAN are bound too weakly by 0.4 eV for each Pr, 0.25 for Nd and 0.1 for Sm, and too strongly by up to 0.1 for Tb to Er and 0.2 for Tm. Gd's and Lu's, with 4f in the valence, are 0.15 and 0.2 too weak on that scale. The steps are smaller in alloys. The energy above the hull mostly cancels these steps. A frozen 4f shell overstates the lanthanides' contraction. In our r²SCAN tests against measured cells, insulators' volumes were typically 2% too large with Pr or Nd and 1 to 2% too small with Dy to Tm, against 0.5% too large with Y, La or Lu.", "The gap in r²SCAN+rVV10 is usually too narrow, but the 4f levels that are left out, above all Pr's and Tb's, can really lie inside a wide gap, and make the real one narrower still."], "values": {"formation_energy_eV_per_atom": -3.569, "energy_above_hull_meV_per_atom": 0, "band_gap_eV": 4.9, "gap_is_direct": false, "least_direct_gap_eV": 5.38, "density_g_per_cm3": 6.53, "volume_Å3_per_atom": 18.53, "magnetic_order_without_4f_moments": "none", "dimensions_of_bonding": 2, "is_polar": false, "nearest_neighbours_Å": {"Er–O": 2.23, "Er–Cl": 2.75}, "neighbours": {"Er": "4 O (3 at 2.23 and 1 at 2.24 Å) and 3 Cl at 2.75 Å", "O": "4 Er (3 at 2.23 and 1 at 2.24 Å)", "Cl": "3 Er at 2.75 Å"}, "shortest_distances_of_other_pairs_Å": {"Er–Er": 3.54}, "lowest_mixture_of_other_formulas": [{"formula": "Er3O4Cl", "space_group": "Cmcm", "share_of_atoms": 0.667, "formation_energy_eV_per_atom": -3.835, "structure_is_from": "OQMD"}, {"formula": "ErCl3", "space_group": "Cmcm", "share_of_atoms": 0.333, "formation_energy_eV_per_atom": -2.697, "structure_is_by_analogy": true}], "energy_above_that_mixture_meV_per_atom": -113}, "measured": ["Measured: formation enthalpy -1003 kJ/mol (powder, 298 K, oxide melt drop solution calorimetry).", "Measured: formation enthalpy -1003 kJ/mol, or -3.464 eV/atom (powder, 298 K, oxide melt drop solution calorimetry)."], "structure": {"cell": {"a": 3.725, "c": 27.746}, "sites": [["Er", "6c", 0, 0, 0.2173], ["O", "6c", 0, 0, 0.1366], ["Cl", "6c", 0, 0, 0.3875]], "relaxed_in": "r²SCAN+rVV10", "before_relaxation": {"source": "a calculated one from the Open Quantum Materials Database", "space_group": "R-3m", "cell": {"a": 3.755, "c": 29.553}, "sites": [["Er", "6c", 0, 0, 0.2143], ["O", "6c", 0, 0, 0.1383], ["Cl", "6c", 0, 0, 0.3941]]}}, "notes_on_the_results": {"notes": ["Through its 4 O and 3 Cl, Er shares edges with 9 Er.", "The strongest bonds, judged by their lengths, form layers, and the shortest contact between those is Cl–Cl at 3.69 Å.", "The ErCl₃ in the mixture lies 12 meV per atom below a measured form, which is in space group C2/m (COD 6000034).", "Learned potentials relaxed some other structures of this formula and put them higher, and DFT didn't calculate them, so one may still be lower. The nearest are in space groups P4/nmm and Pmmn, and are estimated to lie about 15 and 85 meV per atom higher.", "The relaxed crystal is itself among the listed phases, one built by analogy with a form of TmOCl.", "No moments survive from a start with parallel spins.", "The band gap is indirect, from Γ to a point near k = (0.33, 0.33, 0.5). The least direct gap lies at a point near k = (0.33, 0.33, 0). Here k is in the reciprocal axes of the conventional cell."]}, "run_times": {"relaxation_and_ground_state": ["The learned potential PET-OMat, first guess at the structure, which DFT may not use (6 atoms): 7 s on 4 vCPUs (AMD EPYC).", "Our DFT code, r²SCAN+rVV10 single point (6 atoms, 100 k-points, spin-polarised): 7 s on 4 vCPUs (Intel Xeon).", "Our DFT code, r²SCAN+rVV10 relaxation (6 atoms, 100 k-points, 8 steps): 11 s on 4 vCPUs (Intel Xeon).", "Our DFT code, r²SCAN+rVV10 relaxation (6 atoms, 432 k-points, 2 steps): 5 s on 16 vCPUs (Intel Xeon).", "Our DFT code, r²SCAN+rVV10 single point with band energies, 2 runs (6 atoms, 100 k-points): 6 s (bands at 81 k-points) and 7 s (bands at 33 k-points) on 4 vCPUs (Intel Xeon).", "Together these used 3.9 vCPU-minutes."]}}